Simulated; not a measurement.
{"formula": "SrCaCuF6", "space_group": "P-31c", "property": "band gap", "method": {"name": "HSE06, without phonons or spin–orbit coupling", "program": "dft", "known_error": "In our tests on 44 magnetic insulators of 3d metals, HSE06 missed the measured gap, mostly an edge of absorption, by 0.7 eV on average, and was usually too wide."}, "notes": ["The least direct gap is taken within one spin.", "Excitations within a partly filled d shell can absorb light far below this gap.", "The remaining notes are on the crystal's structure and ground state.", "r²SCAN can choose the wrong magnetic order, or give one to a crystal that really has none."], "caution": "The crystal's structure or ground state is in some doubt; see the notes after the results.", "values": {"band_gap_eV": 4.46, "gap_type": "indirect, but nearly direct", "valence_top_at": "Γ", "conduction_bottom_at": "M", "least_direct_gap_eV": 4.47, "least_direct_gap_at": "Γ", "sizes_of_the_largest_moments_within_atomic_spheres_μB": {"Cu": 0.83}}, "structure": {"cell": {"a": 5.589, "c": 10.282}, "sites": [["Sr", "2b", 0, 0, 0], ["Ca", "2c", "1/3", "2/3", 0.25], ["Cu", "2d", "2/3", "1/3", 0.25], ["F", "12i", 0.0291, 0.367, 0.6397]], "relaxed_in": "r²SCAN", "starting_structure": "a calculated one from the Alexandria database"}, "ground_state": {"method": "r²SCAN", "program": "dft", "energy_above_hull_meV_per_atom": 105, "band_gap_eV": 1.16, "magnetic_order": "ferromagnetic", "kind_of_order_is_decided_in_this_method": false}, "notes_on_the_results": {"notes": ["Both edges belong to the minority spin.", "The remaining notes are on the crystal's structure and ground state.", "The magnetic order is undecided, since the lowest states are too close to rank with confidence.", "The gap depends on the order: in r²SCAN and on the same k-points, another state, with opposed spins and no net moment, has a gap that is 0.07 eV wider.", "A distortion to a lower symmetry strains the crystal by up to 2.9% and shifts atoms by up to 0.09 Å, which is averaged out in the structure that is given."]}, "run_times": {"this_property": ["HSE06 single point with band energies (18 atoms, 30 k-points, bands at 5 k-points, spin-polarised): 39 s on 16 vCPUs (AMD EPYC)."]}}